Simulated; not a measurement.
{"formula": "La2AlN3", "space_group": "C2/c", "property": "Seebeck coefficient against doping and temperature", "of": {"carriers": "electrons"}, "method": {"name": "Boltzmann equation at a constant relaxation time, on HSE06's bands with spin–orbit coupling, as our own script fitted them to its levels and r²SCAN's", "program": "The DFT code and BoltzTraP2 26.3.1", "known_error": "In our only tests with gaps over 1 eV in r²SCAN, on three oxides and TiCoSb, whose gaps reach 2.2 eV, it fell short of all 14 measured coefficients, typically by a third. Our checks add no k-points between the lines that a note describes, so a value can occasionally be off by several times what they show, above all where many bands cross near an edge, as in a supercell."}, "notes": ["Each mass is that of one parabolic band with as many electrons and the same conductivity or Seebeck coefficient.", "The values without an axis are for grains of all orientations side by side. In so low a symmetry the axes are the conductivity's principal ones, which are found anew at each doping and temperature.", "While one sign of carrier conducts, the coefficient depends on how the relaxation time changes with energy, and not on its length. The second set of values has scattering in proportion to the density of states, which in doped crystals missed measurements by more, nearly always falling short, and sometimes had the wrong sign.", "The highest power factor is sought among the dopings of 10¹⁷ to 10²¹ per cm³ that give the coefficient the carriers' own sign, and leave the Fermi level within 0.5 eV of the gap.", "Doping only moves the Fermi level in the static crystal's bands, which is crude at 10²¹ per cm³. Phonon drag and polarons are left out, and whether the crystal can be so doped or so heated isn't calculated.", "The remaining notes are on the crystal's structure and ground state.", "The gap in r²SCAN is typically 20 to 30% too narrow, by our tests."], "values": {"net_doping_per_cm3": [1e+18, 1e+19, 1e+20, 1e+21], "seebeck_coefficient_microvolt_per_K": {"300 K": [-524, -328, -153, -48], "600 K": [-627, -430, -240, -89], "900 K": [-685, -487, -293, -122]}, "seebeck_coefficient_with_scattering_by_density_of_states_microvolt_per_K": {"300 K": [-471, -276, -105, -28], "600 K": [-564, -367, -180, -56], "900 K": [-622, -424, -232, -81]}, "seebeck_coefficient_by_axis_microvolt_per_K": {"best conducting": {"300 K": [-514, -318, -142, -53], "600 K": [-615, -417, -228, -95], "900 K": [-676, -478, -284, -128]}, "second": {"300 K": [-529, -334, -160, -48], "600 K": [-638, -440, -250, -87], "900 K": [-696, -498, -303, -119]}, "third": {"300 K": [-547, -351, -170, -37], "600 K": [-637, -439, -244, -78], "900 K": [-684, -486, -289, -113]}}, "conductivity_over_relaxation_time_1e18_per_ohm_m_s": {"300 K": [0.028, 0.28, 2.8, 26], "600 K": [0.028, 0.28, 2.8, 26], "900 K": [0.027, 0.27, 2.7, 25]}, "conductivity_over_relaxation_time_by_axis_1e18_per_ohm_m_s": {"best conducting": {"300 K": [0.042, 0.41, 3.9, 34], "600 K": [0.037, 0.37, 3.6, 34], "900 K": [0.035, 0.35, 3.4, 33]}, "second": {"300 K": [0.03, 0.3, 3.1, 32], "600 K": [0.032, 0.32, 3.2, 32], "900 K": [0.033, 0.33, 3.3, 31]}, "third": {"300 K": [0.012, 0.12, 1.3, 13], "600 K": [0.013, 0.14, 1.4, 12], "900 K": [0.013, 0.13, 1.3, 12]}}, "fermi_level_above_the_conduction_band_bottom_eV": {"300 K": [-0.09, -0.03, 0.05, 0.25], "600 K": [-0.24, -0.12, 0.01, 0.24], "900 K": [-0.41, -0.23, -0.04, 0.22]}, "conductivity_mass_in_electron_masses": {"300 K": [1.0, 1.0, 1.0, 1.1], "600 K": [1.0, 1.0, 1.0, 1.1], "900 K": [1.0, 1.0, 1.1, 1.1]}, "seebeck_mass_in_electron_masses": {"300 K": [1.3, 1.3, 1.4, 1.6], "600 K": [1.4, 1.4, 1.4, 1.6], "900 K": [1.5, 1.5, 1.5, 1.5]}, "highest_power_factor_over_relaxation_time_1e10_W_per_m_K2_s": {"300 K": 7.1, "600 K": 22, "900 K": 38}, "doping_at_that_power_factor_per_cm3": {"300 K": 3e+20, "600 K": 5e+20, "900 K": 8e+20}, "seebeck_coefficient_at_that_power_factor_microvolt_per_K": {"300 K": -100, "600 K": -122, "900 K": -139}, "gap_of_these_bands_eV": 2.57}, "structure": {"cell": {"a": 5.668, "b": 10.857, "c": 11.972, "beta": 92.86}, "sites": [["La", "8f", 0.2434, 0.1053, 0.425], ["La", "8f", 0.2438, 0.206, 0.8502], ["Al", "8f", 0.2363, 0.4994, 0.3347], ["N", "4e", 0, 0.5855, 0.25], ["N", "4e", 0, 0.9995, 0.25], ["N", "8f", 0.178, 0.3285, 0.369], ["N", "8f", 0.2213, 0.0984, 0.0341]], "relaxed_in": "r²SCAN", "starting_structure": "a calculated one from the Alexandria database"}, "ground_state": {"method": "r²SCAN", "program": "dft", "energy_above_hull_meV_per_atom": 0, "magnetic_order": "none"}, "notes_on_the_results": {"notes": ["The bands are r²SCAN's, corrected by a fit to HSE06's own levels at 36 k-points. Near the edges the fit misses a point that is left out of it by about 8 meV, on average.", "The bands have a gap of 2.57 eV, against a gap of 2.04 eV in r²SCAN with spin–orbit coupling. HSE06 places f bands only roughly, so these results would be unreliable if the narrow f bands of La lay near a band edge, which this calculation doesn't tell.", "Within 0.3 eV of their bottom, the conduction bands have minima at the zone-boundary point k = (0, 1, 0) (one valley) and at the zone-boundary point k = (0, 1, 0) (one valley, 0.07 eV higher). Here k is in the reciprocal axes of the conventional cell. Valleys with a barrier of under 15 meV between them count as one. Where two bands cross, the interpolation can make the crossing look like a valley.", "The sums count the calculated bands' states within 1.2 eV of the band edges, with BoltzTraP2's limit on the Fermi function's argument (fd._FD_XMAX) set to 60. For the second set, our script finds the mean squared velocity at each energy in bins of 0.005 meV, on up to eight randomly shifted k-meshes.", "BoltzTraP2 interpolated the bands from 1,422 k-points that symmetry leaves distinct, and misses further points near the edges by about 1 meV. The crystal's lattice planes lie up to 12.0 Å apart, so each k-point near a band edge was put on a line of 16 across the zone, at right angles to those planes. As a check, the sums were repeated with lines of half as many, and with a Fourier series that is smoother from one line to the next, each time with other random shifts. That changes the given tables of Seebeck coefficients and conductivities by 4% or less, with a coefficient's size taken as at least 86 μV/K and at most 500."]}, "run_times": {"this_property": ["r²SCAN+SOC single point with band energies, 7 runs (24 atoms, 30 k-points): from 13 s (bands at 5 k-points) to 2.2 min (bands at 71 k-points) on 16 vCPUs, summing to 6.9 min.", "Gaussian-process model of a hybrid's correction to the bands, 3 runs: 2 s each on 4 vCPUs (AMD EPYC), summing to 6 s.", "HSE06+SOC single point with band energies, 3 runs (24 atoms, 12 k-points, light settings): from 60 s (bands at 9 k-points) to 4.0 min (bands at 12 k-points) on 32 vCPUs, summing to 7.4 min.", "r²SCAN+SOC single point with band energies, 13 runs (24 atoms, 30 k-points): from 2.0 min (bands at 90 k-points) to 8.9 min (bands at 89 k-points) on 16 vCPUs (Intel Xeon), summing to 57 min.", "BoltzTraP2, band interpolation and Boltzmann transport, 3 runs (24 atoms, 20 bands): from 20 s (718 irreducible k-points) to 41 s (1,422 irreducible k-points) on 4 vCPUs (AMD EPYC), summing to 98 s.", "BoltzTraP2, band interpolation and search for valleys (24 atoms, 20 bands, 261 irreducible k-points): 4 s on 4 vCPUs (AMD EPYC).", "Together these used 21 vCPU-hours."]}}